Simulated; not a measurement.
{"formula": "Cu2CdSiS4", "space_group": "Pmn2_1", "property": "point defect", "of": {"defect": "N on S's site", "site": ["S", "2a", 0, 0.7086, 0.3361]}, "method": {"name": "HSE06 supercell at one k-point, with the atoms held where r²SCAN left them after a search in PBEsol, and corrected for its size", "program": "VASP 6.6.1, with our DFT code for the band gap and the permittivities, and pydefect 0.10.1 for the correction", "known_error": "Only two deep acceptors' levels were checked, which were 0.06 and 0.13 eV deeper than measured; it binds localised holes less deeply than our study in r²SCAN, by up to 2 eV in the widest gaps."}, "notes": ["Only the nearest neighbours are listed, so longer bonds may be left out.", "The remaining notes are on the crystal's structure and ground state.", "r²SCAN puts Cu's and Ag's filled d levels too high, so such a compound's gap is typically 0.6 to 1.1 eV too narrow, and can close."], "values": {"host_band_gap_eV": 2.33, "stable_charges": [0, -1], "further_charges_may_be_stable": true, "transition_levels": [{"charges": "0/-1", "above_valence_band_eV": 0.62, "below_conduction_band_eV": 1.71}]}, "structure": {"cell": {"a": 7.611, "b": 6.44, "c": 6.239}, "sites": [["Cu", "4b", 0.2484, 0.1752, 0], ["Cd", "2a", 0, 0.3468, 0.4969], ["Si", "2a", 0, 0.6809, 0.9934], ["S", "2a", 0, 0.359, 0.9042], ["S", "2a", 0, 0.7086, 0.3361], ["S", "4b", 0.2238, 0.8405, 0.8653]], "relaxed_in": "r²SCAN", "starting_structure": "a calculated one from the Materials Project"}, "ground_state": {"method": "r²SCAN", "program": "our DFT code", "energy_above_hull_meV_per_atom": 0, "magnetic_order": "none"}, "notes_on_the_results": {"notes": ["Charges from +1 to −1 were calculated, in a supercell of 64 atoms whose images lie 11.8 Å apart. There, at one mean-value k-point, away from Γ, VASP relaxed ten defect structures with PBEsol, and then, with r²SCAN, the best at each charge that the defect held. A relaxation stops, often at its first step in the second functional, once it is predicted to gain under 4 meV more in the first or 8 meV in the second, and that gain is counted. One that runs out of steps may have up to 50 meV left. The size correction (after Kumagai and Oba) uses a static permittivity of 8.5 to 9.7 by axis. Of three sites it is on the one that is lowest at a charge of −1, by 0.01 and 0.03 eV in PBEsol. Its other charges were started only there, and on another site its levels may differ.", "VASP then ran HSE06 on three of the defect's structures and on the perfect cell, with the atoms held. Those are the states that were stable in r²SCAN or might become so, and the hybrid hasn't tested any other charge. The valence-band top is the perfect cell's highest level, moved by r²SCAN's step from its k-point to the true top, and the gap of 2.3 eV is HSE06's by our DFT code.", "As the Fermi level rises through the gap, the defect's charge goes from 0 to −1. (0/−1) lies 0.62 eV above the valence-band top and 1.71 eV below the conduction-band bottom. No positive state was found to be stable in the gap (but no starting structure put a second hole into the first one's distortion).", "Counting from the valence-band top, the study from r²SCAN's energies, in the same gap, has (0/−1) at 0.65 eV. That study's energy at a charge of 0 isn't plain r²SCAN's, whose self-interaction tends to spread a carrier. The trapped hole's energy is taken from its orbital, as calculated in the same structure without that carrier.", "At a charge of −1, it has 1 Si at 1.67 Å, 2 Cu at 1.95 to 1.99 Å and 1 Cd at 2.21 Å, where S had 1 Si at 2.15 Å, 2 Cu at 2.30 Å and 1 Cd at 2.54 Å. At a charge of 0, with one unpaired electron and 76% of the atoms' spin on two Cu and one N, it has 1 Si at 1.70 Å, 2 Cu at 1.93 Å and 1 Cd at 2.27 Å, where S had 1 Si at 2.15 Å, 2 Cu at 2.30 Å and 1 Cd at 2.54 Å.", "With self-interaction taken out, the study in r²SCAN traps a hole 0.65 eV from the valence-band top, at a charge of 0. Methods can differ by half an eV or more on such a carrier, even on one structure."]}, "run_times": {"this_property": ["Our DFT code, r²SCAN single point (16 atoms, 36 k-points): 34 s on 4 vCPUs (Intel Xeon).", "Our DFT code, HSE06 single point with band energies (16 atoms, 54 k-points, bands at 1 k-point): 2.4 min on 16 vCPUs (Intel Xeon).", "Our DFT code, r²SCAN single point with band energies (16 atoms, 64 k-points, bands at 4 k-points): 17 s on 4 vCPUs (AMD EPYC).", "Our DFT code, r²SCAN DFPT Γ-point phonons, permittivity and Born charges with their ground state (16 atoms, 72 k-points, 72-point k-mesh for the density and further k-points of its own for the field's response): 86 s on 16 vCPUs (AMD EPYC).", "pydefect, finite-size charge corrections, 15 runs: 2 to 3 s each on 4 vCPUs, summing to 35 s.", "Its runs, timed or not, include those on the perfect crystal, and the semilocal search for the defect's structures."]}}